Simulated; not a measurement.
{"step": "Al(N(CH3)2)* → Al* + N(CH3)2*", "face": "Mo(321)", "about": "Part of a network of reactions for the thermal atomic layer deposition of Mo on itself. The slab was cut from the crystal at rev-vdW-DF2's lattice (a = 3.149 Å), and is 8.2 Å thick, with its lowest 45% of atoms held. It has narrow (110) terraces, between close-packed steps. In rev-vdW-DF2's tests of this slab with Cl, CO and an adatom, a finer k-mesh than the energies' moved an energy of adsorption by up to 0.02 eV (0.9%), a wider cell (where the site was the same) by 0.010 eV (0.5%), and more held layers by 0.007 eV (0.4%), where the percentages are of those energies' mean size.", "method": "Plane-wave PAW DFT in our DFT code. rev-vdW-DF2 made the structures and vibrations, from starts that learned potentials proposed, and r²SCAN+rVV10, optB88-vdW and RPBE are single points on those structures. optB88-vdW is close kin to rev-vdW-DF2, so their agreement shows little, and RPBE has no dispersion, so it binds large fragments too weakly. A star marks what is adsorbed. Each fragment is alone in its cell on a clean face, where a film that grows is crowded and rough. Energies are electronic, with no zero-point energy unless they say so. The slab is Mo66, with its lowest 30 atoms held, in a cell of 1.11 nm² by 25 Å, with a dipole correction. Its k-mesh is 2×2 shifted for structures and 3×3 for energies, which are extrapolated from a Gaussian smearing of 0.2 eV. Each energy had a search for lower electronic states. rev-vdW-DF2's also tested for a magnet, and the other methods have spin only where it found one. Wavenumbers are with the slab held still, so by the reduced mass the stretch of a bond to one of its atoms is too low, by up to about half where that atom is much the lighter. Reactants and products are each at their lowest found, and apart, from runs that aren't among those timed here. Atoms count as bonded within 1.22 times the sum of their covalent radii plus 0.1 Å, and hollows of different stacking aren't told apart.", "search": "The learned potential PET-MAD began 18 scans and 40 guesses with the bonds half made, and refined the lowest, which it also tried at 24 other places. Another learned potential climbed from 32 copies of the lowest tops. DFT tried 3 of the lowest paths, and a lower one may exist. Moves between sites and conformers are taken to be faster than the step. One calculator jumped between all these structures, which is the likely cause of any warning on its trajectory's energy.", "known_errors": ["Against 15 barriers of small molecules on Ru, Rh, Ir and NiAl, derived from measurements (three are those of functionals that match molecular beams, one of them RPBE), the mean absolute error was 0.41 eV (46% of the mean size) in rev-vdW-DF2, 0.50 (55%) in r²SCAN+rVV10, 0.35 (39%) in optB88-vdW and 0.16 (18%) in RPBE. On average rev-vdW-DF2 put the 7 from the gas 0.56 eV (77%) too low, the 5 splittings on the surface 0.29 eV (31%) too low and the 3 recombinations 0.28 eV (22%) too high. In rev-vdW-DF2, 29 differences between them of over 0.2 eV (0.87 on average) were 58% off, and 86% had the right sign. So rev-vdW-DF2 missed our pass mark (0.2 eV and 25%, with differences under 50% off and 85% right in sign). RPBE met it. Trends between faces are barely tested. No measured case had a halogen, a precursor or a large ligand, or was on Mo or a silicide.", "In all 26 whole reactions that were checked against tabulated enthalpies (of metal halides, carbonyls and RuO₄), all four methods put the way from the gaseous precursor to the film too far uphill, by a mean 1.6 to 1.9 eV a molecule (47% to 57% of the mean size). Their spread doesn't show this error, and how it's shared among the steps is unknown.", "A random 162 steps were searched again on PET-MAD alone, about three times as hard and from another seed. In rev-vdW-DF2 its top was over 0.1 eV lower (about 14% of a typical barrier) in 24, and that much higher in 11. Only 10 of the lower ones were converged saddles that lead to the products, and those were at most 0.5 eV lower.", "As a test of the program alone, VASP made r²SCAN+rVV10 single points on the same structures for 1099 steps of smaller fragments without spin. Its barriers differed from our DFT code's by a mean 0.004 eV (0.6% of their mean size), and by at most 0.03."], "outcome": "The top is a saddle that was converged on DFT's forces, with a negative curvature along its mode. DFT relaxations from its two sides gave the structures before and after it. Those could stop at 0.05 eV/Å, so either may be a shelf and no true minimum.", "top_above_the_reactants_eV": {"rev-vdW-DF2": 0.5, "r²SCAN+rVV10": 0.63, "optB88-vdW": 0.51, "RPBE": 0.49, "range": "0.14 eV, 26% of their mean size (0.13 eV without RPBE)"}, "reaction_energy_eV": {"rev-vdW-DF2": -0.47, "r²SCAN+rVV10": -0.46, "optB88-vdW": -0.46, "RPBE": -0.46, "range": "0.01 eV, 2% of their mean size (0.01 eV without RPBE)", "signs": "agree"}, "rates": {"about": "By transition-state theory, at kT/h over the highest in free energy of the top and the two sides, with no tunnelling, diffusion or count of equivalent paths. Where two fragments meet, a constant is per site, and is to be multiplied by both coverages. The adsorbate's atoms vibrate harmonically on a rigid slab, with imaginary modes and those under 50 cm⁻¹ raised to that, which understates the entropy of what is loosely bound.", "°C": [200, 300, 400], "forward": {"rev-vdW-DF2_zero_point_change_to_the_top_eV": -0.04, "rev-vdW-DF2_prefactor_over_the_top_at_300_°C_per_s": "1.1e+13", "log10_rate_constant_per_s": {"rev-vdW-DF2": [8.0, 8.9, 9.6], "r²SCAN+rVV10": [6.7, 7.9, 8.7], "optB88-vdW": [8.0, 8.9, 9.5], "RPBE": [8.2, 9.1, 9.7], "range": [1.5, 1.2, 1.0], "range_without_RPBE": [1.3, 1.0, 0.9]}}, "backward": {"rev-vdW-DF2_zero_point_change_to_the_top_eV": -0.03, "rev-vdW-DF2_prefactor_over_the_top_at_300_°C_per_s": "7.7e+12", "log10_rate_constant_per_s": {"rev-vdW-DF2": [2.8, 4.6, 5.8], "r²SCAN+rVV10": [1.5, 3.5, 5.0], "optB88-vdW": [2.8, 4.6, 5.8], "RPBE": [3.1, 4.8, 6.0], "range": [1.6, 1.3, 1.0], "range_without_RPBE": [1.3, 1.1, 0.8]}}}, "in_rev-vdW-DF2": {"apart": {"Al(N(CH3)2)*": "Al to 6 Mo; N to 1 Mo", "Al*": "Al to 6 Mo", "N(CH3)2*": "N to 2 Mo"}, "along_the_path": {"before": {"eV_against_the_top_on_the_structures_mesh": -0.27, "parting_Al1–N6_Å": 1.97, "bonded": "Al to 6 Mo; N to 1 Mo"}, "top": {"eV_against_the_top_on_the_structures_mesh": 0.0, "parting_Al1–N6_Å": 2.58, "bonded": "Al to 6 Mo; N to 1 Mo"}, "after": {"eV_against_the_top_on_the_structures_mesh": -1.01, "parting_Al1–N6_Å": 4.02, "bonded": "Al to 6 Mo; N to 2 Mo"}}, "at_the_top": {"bonds_to_the_slab_Å": {"Al1–Mo(s)": [2.59, 2.72, 2.77, 2.89, 3.02, 3.05], "N6–Mo(s)": [2.05]}, "own_bonds_Å": {"C2–N6": 1.46, "N6–C7": 1.47}, "bader_charge_e": 0.12, "bader_charges_e": {"Al1": 0.64, "C2": 0.31, "N6": -1.15, "C7": 0.3}, "work_function_eV": {"clean": 4.45, "with_it": 4.0}, "d_band_centre_of_the_bonded_atoms_when_clean_eV": -0.2, "largest_move_of_a_slab_atom_Å": 0.23, "wavenumbers_cm-1": "168i 70 85 104 159 192 208 227 256 264 291 478 892 1017 1054 1094 1120 1202 1375 1394 1407 1420 1424 1440 2855 2875 2905 2932 2958 2963", "structure_Å": "Al1 0.00 0.00 0.86; C2 -2.34 1.65 2.50; H3 -3.34 1.88 2.93; H4 -2.14 2.35 1.67; H5 -1.59 1.82 3.29; N6 -2.29 0.27 2.01; C7 -2.39 -0.68 3.12; H8 -3.33 -0.52 3.69; H9 -2.39 -1.72 2.75; H10 -1.54 -0.57 3.83; Mo(s) -0.91 0.23 -1.56; Mo(s) 1.15 -1.65 -1.40; Mo(s) 0.09 2.62 -0.70; Mo(s) 2.09 0.77 -0.70; Mo(s) -2.76 -0.52 0.18; Mo(s) -0.89 -2.48 0.00"}}, "run_times": ["a search for a fragment's poses with the learned potential PET-MAD (76 atoms): 378 s on 16 vCPUs (AMD EPYC).", "a search for a step's saddles with the learned potential PET-MAD (76 atoms): 1,378 s on 16 vCPUs (Intel Xeon).", "rev-vdW-DF2 search for a saddle and its ends in our DFT code, with the learned potential PET-MAD choosing the steps (76 atoms): 684 s on 16 vCPUs (AMD EPYC).", "rev-vdW-DF2 relaxation of a slab in our DFT code (66 atoms): 29 s on 16 vCPUs (AMD EPYC).", "rev-vdW-DF2 single point on a slab in our DFT code, with a search for lower electronic states, 3 runs (66 to 76 atoms): 16 to 1,104 s each on 16 vCPUs (AMD EPYC, Intel Xeon).", "r²SCAN+rVV10 single point on a slab in our DFT code, with a search for lower electronic states, 2 runs (66 to 76 atoms): 117 to 532 s each on 16 vCPUs (AMD EPYC, Intel Xeon).", "optB88-vdW single point on a slab in our DFT code, with a search for lower electronic states, 2 runs (66 to 76 atoms): 36 to 62 s each on 16 vCPUs (AMD EPYC).", "RPBE single point on a slab in our DFT code, with a search for lower electronic states, 2 runs (66 to 76 atoms): 34 to 62 s each on 16 vCPUs (AMD EPYC).", "searches for saddles and their ends with a learned potential, and not DFT (76 atoms): 28 s on one shared H100.", "rev-vdW-DF2 force constants of an adsorbate by finite differences in our DFT code, 2 runs (76 atoms): 673 to 1,509 s each on 16 vCPUs (AMD EPYC, Intel Xeon)."]}